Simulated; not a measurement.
{"formula": "AmSi2", "space_group": "I4_1/amd", "property": "electric field gradients and quadrupole couplings", "method": {"name": "r²SCAN", "program": "dft", "known_error": "In our tests on 74 crystals, none a known magnet or with a U, 83 quadrupole couplings lay typically 10% from the measured ones, but small ones can be far off, and in four salts with nearly degenerate d orbitals Fe's Mössbauer splittings were mostly 1.6 to 3 times too large."}, "notes": ["The gradients are for atoms at rest. Vzz is the tensor's principal value of largest size.", "Spin–orbit coupling is left out, which can move the gradients at and beside Am. In our tests it moved some heavy elements' by next to nothing, and Bi's in Bi₂Se₃ by over half.", "The gradients are those of the magnetic state, whose order, uneven filling of the orbitals or slight distortion can give a site a gradient or an asymmetry that the structure's symmetry forbids. Where it makes a site's atoms differ, the largest is given.", "The remaining notes are on the crystal's structure and ground state.", "Nearly all the compounds of Am from which the hull is built are copies of like elements' compounds, so a missing competing phase is likelier than usual.", "A partly filled 5f shell has several states in r²SCAN, and a calculation can end in one that is up to 0.1 eV per atom above the lowest, with another gap and another ranking of the magnetic orders. In our tests, r²SCAN's volumes for metals with moments on americium ran from 4 to 15% too large. In our tests against measurement, r²SCAN bound trivalent americium too weakly, by about 0.8 eV for each Am atom, and tetravalent by 0.4. So it can make americium divalent where it really isn't.", "The ground state's moments on americium are the spins alone, without the orbital moments that spin–orbit coupling brings. In trivalent americium, the usual kind, the orbital moment cancels the spin, so americium may really have no moment.", "DFT can miss strong correlation in the 5f bands of americium, so the real states at the Fermi level may be quite different.", "r²SCAN can give a metal moments that are too large, or that the real one lacks, and can choose the wrong order."], "structure": {"origin_choice": 2, "cell": {"a": 4.115, "c": 13.775}, "sites": [["Am", "4a", 0, 0.75, 0.125], ["Si", "8e", 0, 0.25, 0.291]], "relaxed_in": "r²SCAN", "starting_structure": "a guess, made by putting other elements into another crystal's structure, with its cell estimated from like compounds, by learned potentials and a fit to DFT's volumes"}, "values": {"sites": {"Am": {"Vzz_1e21_V_per_m2": null}, "Si": {"Vzz_1e21_V_per_m2": -2.55, "asymmetry": 0.51, "Vzz_axis": "at right angles to c"}}}, "ground_state": {"method": "r²SCAN", "program": "dft", "energy_above_hull_meV_per_atom": 0, "magnetic_order": "antiferromagnetic"}, "notes_on_the_results": {"notes": ["In 10²¹ V/m², Vzz comes out as −1.86 (asymmetry 0.00) at Am. That isn't given as a value, since the f shell may be partly filled, and this calculation can't be relied on for which of its orbitals are filled.", "By Löwdin's projections, Si's p orbital along the axis of Vzz holds 1.05 electrons, and the two across it 0.87 each on average. These counts move charge from anions to cations, so they compare only between sites with like neighbours, and to about 0.03 electron. In our tests an imbalance of under 0.2 electron followed the gradient poorly."]}, "run_times": {"this_property": ["r²SCAN single point with electric field gradients, 2 runs (6 atoms, spin-polarised): 59 s (1,728 k-points) and 1.9 min (3,200 k-points) on 16 vCPUs (Intel Xeon).", "r²SCAN single point (6 atoms, 800 k-points, spin-polarised): 2.1 min on 4 vCPUs (Intel Xeon).", "Together these used 54 vCPU-minutes."]}}